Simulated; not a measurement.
{"formula": "Sc2Mo3Si4", "space_group": "P2_1/c", "property": "relaxed structure and formation energy", "method": {"name": "r²SCAN", "program": "dft", "known_error": "On alloys and other crystals with few anions or none in our tests, it missed measured formation enthalpies by 0.05 eV per atom and volumes by 1.5% on average. Its competing phases and elements may have used any of our builds. Put on one zero, their energies agreed within 0.13 meV per atom in nine of ten, but about one magnetic run in fifty ended in another state."}, "notes": ["A learned potential took the relaxation's first steps, and DFT finished it. No distortion of lower symmetry was looked for, except any that an order of spins or orbitals brings, so the crystal may be unstable against one.", "The hull is built from a list of measured and predicted phases of these elements, in the same method. Most of those were relaxed by a learned potential and then loosely by DFT, which in a few left the potential's cell as it was.", "In our tests the cohesive energies of 22 transition metals missed by 0.4 eV per atom on average, and a compound carries its elements' errors in proportion.", "The states at the Fermi level are averaged over about 0.1 eV.", "A label such as Mo1 counts that element's sites, in the structure's order.", "The formation energy is relative to hcp Sc (ferromagnetic in r²SCAN, unlike the real metal; the moments lower that metal by about 40 meV per Sc atom), bcc Mo and diamond Si."], "values": {"formation_energy_eV_per_atom": -0.732, "energy_above_hull_meV_per_atom": 13, "cohesive_energy_eV_per_atom": 5.58, "band_gap_eV": 0.0, "states_at_fermi_level_per_eV_per_atom": 0.3, "unenhanced_sommerfeld_coefficient_mJ_per_K2_per_mol_of_atoms": 0.72, "density_g_per_cm3": 5.81, "volume_Å3_per_atom": 15.56, "magnetic_order": "none", "dimensions_of_bonding": 3, "is_polar": false, "nearest_neighbours_Å": {"Si–Si": 2.44, "Mo–Si": 2.49, "Sc–Si": 2.7}, "neighbours": {"Sc": "7 Si at 2.70 to 2.94 Å, 8 Mo at 3.14 to 3.61 Å and 3 Sc (1 at 3.35 and 2 at 3.44 Å)", "Mo1": "6 Si (2 at 2.59, 2 at 2.63 and 2 at 2.64 Å), 4 Mo (2 at 2.92 and 2 at 2.99 Å) and 4 Sc (2 at 3.14 and 2 at 3.16 Å)", "Mo2": "6 Si at 2.49 to 2.57 Å, 2 Mo at 2.92 and 2.99 Å and 6 Sc at 3.16 to 3.61 Å [2 more Mo at 3.47 Å]", "Si1": "1 Si at 2.44 Å, 5 Mo at 2.50 to 2.63 Å and 3 Sc (1 at 2.72, 1 at 2.74 and 1 at 2.84 Å)", "Si2": "4 Mo at 2.49 to 2.64 Å, 1 Si at 2.50 Å and 4 Sc at 2.70 to 2.94 Å"}, "lowest_mixture_of_other_formulas": [{"formula": "Sc2Mo4Si5", "space_group": "Ibam", "share_of_atoms": 0.815, "formation_energy_eV_per_atom": -0.654, "structure_is_by_analogy": true}, {"formula": "ScMoSi", "space_group": "Pnma", "share_of_atoms": 0.111, "formation_energy_eV_per_atom": -0.662, "structure_is_from": "OQMD"}, {"formula": "ScSi", "space_group": "Cmcm", "share_of_atoms": 0.074, "formation_energy_eV_per_atom": -0.87, "structure_is_from": "the Materials Project"}], "energy_above_that_mixture_meV_per_atom": -60}, "structure": {"cell": {"a": 6.688, "b": 6.75, "c": 6.55, "beta": 108.75}, "sites": [["Sc", "4e", 0.3079, 0.1711, 0.4381], ["Mo", "2a", 0, 0, 0], ["Mo", "4e", 0.2537, 0.6649, 0.2523], ["Si", "4e", 0.0013, 0.131, 0.629], ["Si", "4e", 0.4144, 0.5393, 0.6386]], "relaxed_in": "r²SCAN", "before_relaxation": {"source": "a calculated one from the Alexandria database", "space_group": "P2_1/c", "cell": {"a": 6.713, "b": 6.769, "c": 6.572, "beta": 108.84}, "sites": [["Sc", "4e", 0.309, 0.1707, 0.439], ["Mo", "2a", 0, 0, 0], ["Mo", "4e", 0.2541, 0.6653, 0.2522], ["Si", "4e", 0.0025, 0.1314, 0.6299], ["Si", "4e", 0.4144, 0.5387, 0.6394]]}}, "notes_on_the_results": {"notes": ["The crystal lies 13 meV per atom above another structure of this formula, one from the Materials Project in space group Pnma. That structure has a formation energy of −0.745 eV per atom and 15.5 Å³ per atom, and is listed with 36 atoms in its primitive cell. On its own mesh of k-points, that structure's gap is zero in r²SCAN. The Materials Project or the COD lists a sample in that space group.", "The relaxed crystal is itself among the listed phases, one built by analogy with a form of Y₂Mo₃Si₄.", "No lower state came from starting with parallel or opposed spins."]}, "run_times": {"relaxation_and_ground_state": ["The learned potential PET-MAD, first guess at the structure, which DFT may not use (18 atoms): 13 s on 4 vCPUs (Intel Xeon).", "r²SCAN single point (18 atoms, 36 k-points, spin-polarised): 18 s on 4 vCPUs (AMD EPYC).", "r²SCAN single point, 13 runs: from 7 s (18 atoms, 126 k-points, light settings) to 42 s (36 atoms, 75 k-points, spin-polarised, light settings) on 16 vCPUs (AMD EPYC), summing to 3.8 min.", "r²SCAN relaxation (18 atoms, 150 k-points, 6 steps): 17 s on 16 vCPUs (AMD EPYC).", "r²SCAN single point with band energies (18 atoms, 150 k-points, bands at 246 k-points): 21 s on 16 vCPUs (AMD EPYC).", "Together these used 72 vCPU-minutes."]}}